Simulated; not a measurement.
{"formula": "Rb2CaYbBi2", "space_group": "P-4m2", "property": "refractive index and optical absorption", "method": {"name": "r²SCAN+rVV10 by independent particles, moved to HSE06's gap, without excitons, local fields, phonons or spin–orbit coupling", "program": "dft"}, "notes": ["The remaining notes are on the crystal's structure and ground state.", "r²SCAN binds trivalent Yb too weakly, by about 0.6 eV for each Yb atom beyond its usual error, and divalent YbCl₂ by 0.4, in our tests against measurement.", "r²SCAN puts ytterbium's filled 4f states too high, so the real gap may be much wider than r²SCAN's.", "With spin–orbit coupling a gap in r²SCAN+rVV10 is usually too narrow, so it needn't be nearer the real one than the gap without."], "caution": "Some of these results are doubtful; see the notes after them.", "structure": {"cell": {"a": 5.388, "c": 8.619}, "sites": [["Rb", "2g", 0, 0.5, 0.3636], ["Ca", "1a", 0, 0, 0], ["Yb", "1b", 0.5, 0.5, 0], ["Bi", "2g", 0, 0.5, 0.799]], "relaxed_in": "r²SCAN+rVV10", "starting_structure": "a calculated one from the Open Quantum Materials Database"}, "values": {"refractive_index_at_589_nm": null, "onset_of_direct_absorption_at_1_per_μm_eV": null}, "ground_state": {"method": "r²SCAN+rVV10", "program": "dft", "energy_above_hull_meV_per_atom": 1, "magnetic_order": "none"}, "notes_on_the_results": {"notes": ["The unshifted direct gap is under 0.15 eV. The dipoles grow as one over that gap, and a shift doesn't shrink them, so the absorption near the edge can be far too high. So none of the figures in these notes is given as a value.", "Optical spectrum by independent particles, in the DFT code with r²SCAN+rVV10, without excitons, local fields, phonons or spin–orbit coupling. Every transition is moved up by 1.28 eV, which makes the least direct gap 1.42 eV, as in HSE06. The band gap in HSE06 is 1.30 eV, and without phonons nothing is absorbed between the two.", "The transition across r²SCAN+rVV10's least direct gap, at Γ, is forbidden or nearly so: its Kane energy 2|p|²/m is under 0.01 eV. The first one at that point whose mean Kane energy is 1 eV or more lies 1.74 eV higher.", "Averaged over polarisations, absorption reaches 1 per μm (10⁴ cm⁻¹) at 1.63 eV, which is 0.34 eV above the band gap of 1.30 eV, and 10 per μm at 1.68 eV. At 589 nm (2.10 eV) it is 7.5 per μm.", "Some polarisation reaches 1 per μm at 1.46 eV, and at 1.64 eV all of them do, a spread of 0.18 eV. By axis, it is first reached at 1.46 eV across c and 1.64 eV along c. In between, the strongest absorption falls back to 0.67 per μm, at 1.61 eV.", "Up to 8 eV, the mean ε₂, smoothed by 0.1 eV, has peaks of 3.3 at 1.8 eV and 13 at 4.3 eV.", "With the ions held, the mean permittivity is 6.29 in the static limit, for a long-wave index of 2.51 and a birefringence of 0.081. At 589 nm the mean refractive index is 2.55 (2.58 across c and 2.49 along c), with a birefringence of 0.093. That photon's energy lies above the direct gap, so the index there is the real part of a complex one, and can change fast with the wavelength. The mean index rises by 0.0235 from 656 to 486 nm, for an Abbe number of 66.0, which doesn't count, since the crystal absorbs at or near those wavelengths.", "Sunlight (AM1.5G) offers 35.9 mA/cm² above the band gap of 1.30 eV, of which a film 500 nm thick on a mirror, with no reflection at its front, absorbs 27.8 by direct transitions. With only the radiative loss of a perfect absorber with that gap, the film's efficiency would be 25.4%.", "The shift exceeds the gap that it corrects, so the strength of the absorption near the edge is uncertain. With Bi, spin–orbit coupling could lower the edge by anything from almost nothing to about 1.2 eV, and no value from this spectrum is corrected for that. If p, d or f levels of Bi form a band edge, spin–orbit coupling mixes them, which can brighten a weak or forbidden transition, though not one that parity forbids, and can shrink the spread between polarisations. r²SCAN+rVV10 misplaces the f levels of Yb, so the transitions from or to them are unreliable.", "The remaining notes are on the crystal's structure and ground state.", "Spin–orbit coupling takes the ground state's density of states at the Fermi level from 0.00 to 2.65 per eV per atom."], "on_the_method": {"known_error": "Our tests don't cover a spectrum that fails its checks."}}, "run_times": {"this_property": ["HSE06 single point with band energies (6 atoms, 64 k-points, bands at 2 k-points): 62 s on 16 vCPUs (Intel Xeon).", "r²SCAN+rVV10 single point with independent-particle optics (6 atoms, 128 k-points, 93 bands, k·p interpolation between the k-points): 74 s on 4 vCPUs (Intel Xeon).", "r²SCAN+rVV10 single point with independent-particle optics (6 atoms, 128 k-points, 1 k-point for the optics, 20 empty bands): 39 s on 4 vCPUs (Intel Xeon).", "Together these used 24 vCPU-minutes."]}}